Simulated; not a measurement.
{"material": "AlN with Zn on 8.33% of the cation sites and Si on 8.33% of the cation sites, as a (0001) film at +1% biaxial strain", "series": ["AlN with 4 X on cation sites and 4 Si on cation sites, in a cell of 48 formula units, as a film at +1% strain: the element X changes", "AlN with 4 Zn on cation sites and 4 X on cation sites, in a cell of 48 formula units, as a film at +1% strain: the element X changes", "AlN with 4 Zn on cation sites and 4 Si on cation sites, in a cell of 48 formula units, as a film: the strain changes", "AlN with n Zn on cation sites and n Si on cation sites, in a cell of 48 formula units, as a film at +1% strain: the number n changes"], "method": "Plane-wave PAW DFT in our DFT code, with static nuclei, in a neutral periodic cell of 48 formula units, Al40Zn4Si4N48. Structures were searched with the learned potential PET-MAD, which also proposed the steps, and relaxed on r²SCAN+rVV10's forces at the k-point (¼, ¼, ¼). Values in r²SCAN, PBEsol and LDA are each relaxed again in that functional, on its own lattice, and HSE06's are single points on the r²SCAN+rVV10 structures. Energies, gaps and charges are taken on four k-points that include Γ, after a search for lower electronic states, which also tries spin in the main method, and in the others if the gap is narrow. A gap is between the last filled and the first empty level there, a defect's included. The smooth cutoff is centred at 570 eV, or 510 eV in HSE06. The film is a bulk cell with no surfaces, whose plane is held at this strain from the same composition's stress-free wurtzite phase (positive is tensile). Its height is free. The cations are in one fixed quasi-random arrangement. Coordinations are Hoppe's effective ones, with their weighted bond lengths. The layered structure is the wurtzite's own cell, relaxed with each column's mean buckling held at zero, so it needn't be a minimum. Two cells' levels are lined up by the mean electrostatic potential at their N atoms. There is no vibrational, surface or interface energy.", "known_errors": ["The checks against measurements give mean differences, for r²SCAN+rVV10 unless another method is named. Our marks were set beforehand. A value's is in brackets, and changes between compositions or stresses have to be within 50% of their size, with 80% going the right way.", "The lattice constant a, against AlScN and GaScN films: 0.8% off on 13 values (mark 1%); the changes are 31% off; 9 of 9 go the right way. This met our marks.", "The ratio c/a, against AlScN, AlBN, GaScN and ZnMgO films: 0.9% off on 20 values (mark 1.5%); the changes are 33% off; 12 of 12 go the right way. This met our marks.", "The HSE06 gap, against AlScN, AlBN, AlYN and ZnMgO films: 12% off on 13 values (mark 10%); the changes are 39% off; 7 of 8 go the right way. This missed our marks.", "The dopant's share past which rock salt is lower than wurtzite, against where it first appears in films: 33% off on 4 values (mark 25%). This missed our marks. It's 49% against 35 to 40% in AlScN, 37% against 58% in ZnMgO, and 19% against 30% in AlCrN.", "Other dopants weren't checked, nor the effects of vacancies or strain.", "VASP's r²SCAN+rVV10 differs by 1% on 7 energies (of 339 meV per formula unit on average).", "In undoped crystals, on 33 energies (of 350 meV per formula unit on average), the differences from the RPA are 3% for r²SCAN+rVV10, 5% for r²SCAN, 9% for PBEsol, 6% for LDA and 4% for HSE06.", "A doped cell's stress-free phases are searched twice, the second time harder. So a lower form may remain.", "Another quasi-random arrangement of the dopants changed 36 energies between phases by 5% on average, and 27 meV per formula unit at most."], "energy_over_the_wurtzite_phase_meV_per_formula_unit": {"layered hexagonal (held flat)": {"r²SCAN+rVV10": 383.6, "r²SCAN": 389.4, "PBEsol": 345.0, "LDA": 351.1, "HSE06": 382.6, "methods_agree_on_the_sign": "yes"}}, "lowest_of_these": {"r²SCAN+rVV10": "wurtzite", "r²SCAN": "wurtzite", "PBEsol": "wurtzite", "LDA": "wurtzite", "HSE06": "wurtzite"}, "changes": {"from": "AlN with Zn on 8.33% of the cation sites and Si on 8.33% of the cation sites, as a (0001) film at 0% biaxial strain", "the layered hexagonal (held flat) phase's energy over the wurtzite phase's, in meV per formula unit": {"r²SCAN+rVV10": -72.4, "r²SCAN": -70.7, "PBEsol": -70.5, "LDA": -73.7, "HSE06": -71.8, "methods_agree_on_the_sign": "yes"}, "the wurtzite phase's gap, in eV": {"r²SCAN+rVV10": -0.15, "r²SCAN": -0.15, "PBEsol": -0.14, "LDA": -0.14, "HSE06": -0.15, "methods_agree_on_the_sign": "yes"}, "the wurtzite phase's last filled and first empty levels, in eV": {"HSE06": [0.06, -0.09]}}, "phases": {"wurtzite": {"search": "PET-MAD relaxed 17 starts, of which 17 kept this phase, and r²SCAN+rVV10 refined 1.", "r²SCAN+rVV10": {"a_A": 3.132, "c_A": 4.959, "c_over_a": 1.584, "mean_u": 0.3834, "least_and_most_buckling_of_a_column_A": [0.49, 0.65], "volume_per_cation_site_A3": 21.06, "by_element": {"Al": {"coordination": 3.9, "bond_A": 1.893, "bader_charge_e": 2.5}, "Zn": {"coordination": 4.0, "bond_A": 2.023, "bader_charge_e": 1.1}, "Si": {"coordination": 3.9, "bond_A": 1.786, "bader_charge_e": 3.13}, "N": {"coordination": 3.8, "bond_A": 1.887, "bader_charge_e": -2.44}}, "mean_stress_in_the_plane_GPa": 4.5}, "r²SCAN": {"a_A": 3.136, "c_A": 4.967}, "PBEsol": {"a_A": 3.14, "c_A": 4.966}, "LDA": {"a_A": 3.115, "c_A": 4.926}, "gap_eV": {"r²SCAN+rVV10": 3.7, "r²SCAN": 3.71, "PBEsol": 3.06, "LDA": 3.3, "HSE06": 4.54}}, "layered hexagonal (held flat)": {"r²SCAN+rVV10": {"a_A": 3.132, "c_A": 4.404, "c_over_a": 1.406, "mean_u": 0.5, "least_and_most_buckling_of_a_column_A": [0.0, 0.0], "volume_per_cation_site_A3": 18.7, "by_element": {"Al": {"coordination": 3.7, "bond_A": 1.844, "bader_charge_e": 2.53}, "Zn": {"coordination": 3.5, "bond_A": 1.919, "bader_charge_e": 1.13}, "Si": {"coordination": 3.6, "bond_A": 1.753, "bader_charge_e": 3.18}, "N": {"coordination": 3.6, "bond_A": 1.838, "bader_charge_e": -2.46}}, "mean_stress_in_the_plane_GPa": -25.4}, "r²SCAN": {"a_A": 3.136, "c_A": 4.418}, "PBEsol": {"a_A": 3.14, "c_A": 4.408}, "LDA": {"a_A": 3.115, "c_A": 4.361}, "gap_eV": {"r²SCAN+rVV10": 3.73, "r²SCAN": 3.72, "PBEsol": 3.06, "LDA": 3.3, "HSE06": 4.46}, "last_filled_and_first_empty_levels'_shifts_from_the_wurtzite_phase_eV": {"HSE06": [0.84, 0.76]}}}, "r²SCAN+rVV10_structure_of_the_wurtzite_phase": {"cell_A": [[9.395, 0.0, 0.0], [0.0, 10.848, 0.0], [0.0, 0.0, 9.918]], "fractional_positions": {"Al": "0.9988 0.9990 0.9988; 0.1676 0.2495 0.9977; 0.0014 0.1671 0.2495; 0.1656 0.4144 0.2499; 0.0018 0.9994 0.5011; 0.1691 0.2482 0.5021; 0.9994 0.1671 0.7503; 0.1678 0.4163 0.7472; 0.0000 0.4990 0.9961; 0.1696 0.7494 0.9972; 0.9986 0.6649 0.2516; 0.1684 0.9183 0.2511; 0.0013 0.5020 0.5026; 0.1619 0.7520 0.5024; 0.0000 0.6677 0.7509; 0.1658 0.9170 0.7521; 0.3347 0.9983 0.9960; 0.5008 0.2512 0.9991; 0.3337 0.1660 0.2498; 0.4979 0.4162 0.2467; 0.4965 0.2485 0.5029; 0.3347 0.1645 0.7512; 0.3330 0.5018 0.9985; 0.4989 0.7468 0.9949; 0.5015 0.9206 0.2517; 0.5022 0.7520 0.5006; 0.5004 0.9159 0.7520; 0.8320 0.2523 0.9964; 0.6638 0.1677 0.2517; 0.6647 0.9998 0.5004; 0.8331 0.2474 0.5007; 0.6653 0.1669 0.7504; 0.8330 0.4172 0.7489; 0.6676 0.5004 0.9952; 0.8320 0.7505 0.9962; 0.8306 0.9201 0.2535; 0.6650 0.5005 0.5006; 0.8353 0.7524 0.5020; 0.6678 0.6672 0.7484; 0.8339 0.9174 0.7503", "Zn": "0.3327 0.9999 0.5047; 0.5005 0.4163 0.7514; 0.3342 0.6686 0.7488; 0.6674 0.0008 0.9989", "Si": "0.3332 0.6619 0.2510; 0.3319 0.4976 0.5002; 0.8355 0.4170 0.2524; 0.6689 0.6652 0.2538", "N": "0.9984 0.9997 0.1915; 0.1661 0.2518 0.1899; 0.0006 0.1688 0.4399; 0.1730 0.4223 0.4407; 0.9999 0.0027 0.6918; 0.1659 0.2497 0.6927; 0.9989 0.1679 0.9436; 0.1676 0.4176 0.9415; 0.9907 0.4948 0.1946; 0.1773 0.7417 0.1965; 0.9979 0.6644 0.4394; 0.1568 0.9104 0.4361; 0.0001 0.4995 0.6914; 0.1555 0.7550 0.6885; 0.0006 0.6652 0.9468; 0.1649 0.9153 0.9462; 0.3342 0.9986 0.1901; 0.5001 0.2524 0.1927; 0.3322 0.1773 0.4360; 0.4911 0.4242 0.4399; 0.3323 0.9984 0.7068; 0.4992 0.2410 0.6887; 0.3337 0.1678 0.9445; 0.4993 0.4200 0.9596; 0.3301 0.5076 0.1959; 0.5016 0.7337 0.1987; 0.3331 0.6565 0.4328; 0.5079 0.9099 0.4368; 0.3240 0.4961 0.6711; 0.5115 0.7529 0.6850; 0.3328 0.6648 0.9526; 0.4927 0.9081 0.9425; 0.6675 0.0025 0.2035; 0.8321 0.2633 0.1943; 0.6661 0.1702 0.4417; 0.8340 0.4169 0.4305; 0.6681 0.0005 0.6918; 0.8343 0.2521 0.6898; 0.6674 0.1786 0.9392; 0.8342 0.4190 0.9410; 0.6781 0.5047 0.1991; 0.8221 0.7448 0.1948; 0.6687 0.6649 0.4299; 0.8342 0.9168 0.4435; 0.6779 0.5053 0.6849; 0.8341 0.7495 0.6910; 0.6672 0.6653 0.9420; 0.8436 0.9104 0.9387"}}, "run_times": ["one phase's search with PET-MAD, and its r²SCAN+rVV10 relaxations in our DFT code (96 atoms): 165 s on 4 vCPUs (AMD EPYC).", "one phase's search with PET-MAD, and its r²SCAN+rVV10 relaxations in our DFT code (96 atoms): 112 s on 8 vCPUs (AMD EPYC).", "one phase's r²SCAN+rVV10 relaxations in our DFT code as a clamped film, with starts and steps from PET-MAD (96 atoms): 101 s on 8 vCPUs (AMD EPYC).", "one route's r²SCAN+rVV10 relaxations and elastic bands in our DFT code, with starts and steps from PET-MAD (96 atoms): 557 s on 8 vCPUs (Intel Xeon).", "r²SCAN+rVV10 single points in our DFT code, with a search for lower electronic states and Bader charges (96 atoms): 303 s on 8 vCPUs (Intel Xeon).", "the phases, bands and saddle relaxed again in r²SCAN, in our DFT code, with steps from PET-MAD (96 atoms): 399 s on 8 vCPUs (Intel Xeon).", "r²SCAN single points in our DFT code, with a search for lower electronic states (96 atoms): 57 s on 8 vCPUs (AMD EPYC).", "the phases, bands and saddle relaxed again in PBEsol, in our DFT code, with steps from PET-MAD (96 atoms): 376 s on 8 vCPUs (Intel Xeon).", "PBEsol single points in our DFT code, with a search for lower electronic states (96 atoms): 41 s on 8 vCPUs (Intel Xeon).", "the phases, bands and saddle relaxed again in LDA, in our DFT code, with steps from PET-MAD (96 atoms): 462 s on 8 vCPUs (Intel Xeon).", "LDA single points in our DFT code, with a search for lower electronic states (96 atoms): 53 s on 8 vCPUs (AMD EPYC).", "HSE06 single points in our DFT code, with a search for lower electronic states (96 atoms): 22 s on one H100."]}